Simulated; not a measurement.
{"formula": "WPt12Zn3", "space_group": "P4/mmm", "property": "optical response and colour of a metal", "method": {"name": "r²SCAN", "program": "dft", "known_error": "In our tests on 21 metals, its reflectance near 633 nm missed the measured one by 4 percentage points in the median, but by 19 to 28 in copper, TiN and AuAl₂, and in an earlier test by 38 in VN."}, "notes": ["The spectrum is that of independent particles, without local fields or spin–orbit coupling. The free electrons' damping isn't calculated, but taken as 0.1 eV. The transitions between bands are smeared by 0.1 eV, and their lifetimes, which would smooth peaks and dips, are left out.", "A reflectance is a flat surface's at normal incidence, and the colour is that of its mirror reflection in daylight. They and ε are means over polarisations. The film is free-standing and has that mean ε, and the sunlight is AM1.5G. The sphere is far smaller than the wavelength, and a value for a range is a mean over photon energy.", "The lowest plasmon is taken as the first energy at which ε₁ rises through zero with an ε₂ under 2, or under 5 if that zero is sharp."], "values": {"unscreened_plasma_energy_of_free_electrons_eV": 3.68, "least_unscreened_plasma_energy_over_polarisations_eV": 2.66, "polarisation_of_plasmon_and_onset": "across c", "lowest_plasmon_eV": null, "interband_onset_eV": null, "reflectance_percent": {"450 nm": 61, "550 nm": 64, "633 nm": 67, "650 nm": 68}, "permittivity_at_633_nm": {"ε1": -9.8, "ε2": 33}, "interband_ε2": {"0.5 eV": 75, "0.75 eV": 50, "1 eV": 48, "1.25 eV": 43, "1.5 eV": 50, "2 eV": 32, "3 eV": 19, "5 eV": 6.0}, "plasmonic_quality_−ε1/ε2_at_633_nm": 0.29, "colour_CIELAB": {"L*": 84, "a*": 2, "b*": 3, "C*": 3}, "sunlight_absorbed_by_an_opaque_piece_percent": 34, "daylight_through_a_10_nm_film_percent": 15, "width_of_hyperbolic_range_eV": 0.0, "absorption_of_a_small_sphere_in_water_um2_per_um3": {"400 to 700 nm": 11, "700 to 1350 nm": 2.9}, "mean_interband_ε2_from_800_to_2500_nm": 50}, "structure": {"cell": {"a": 3.911, "c": 15.595}, "sites": [["W", "1a", 0, 0, 0], ["Pt", "1c", 0.5, 0.5, 0], ["Pt", "1d", 0.5, 0.5, 0.5], ["Pt", "2h", 0.5, 0.5, 0.2496], ["Pt", "4i", 0, 0.5, 0.123], ["Pt", "4i", 0, 0.5, 0.3759], ["Zn", "1b", 0, 0, 0.5], ["Zn", "2g", 0, 0, 0.2557]], "relaxed_in": "r²SCAN", "starting_structure": "a calculated one from the Alexandria database"}, "ground_state": {"method": "r²SCAN", "program": "dft", "energy_above_hull_meV_per_atom": 3, "magnetic_order": "none"}, "notes_on_the_results": {"notes": ["The free electrons' plasma energy is 3.68 eV (4.1 across c and 2.7 along c). The plasmon is given for light polarised across c, where the crystal conducts best. That polarisation's ε₁ first rises through zero at 1.07 eV, but with an ε₂ of 45 that is too damped to count as a plasmon. That polarisation has no plasmon up to 24 eV.", "For light polarised across c, the ε₂ of the transitions between bands is already over 1 at 0.3 eV, the lowest energy that is looked at, so no onset is given.", "At 633 nm, depending on the polarisation, it reflects 66% across c and 69% along c, a contrast of 3 points.", "The absorption of a small sphere of it in water has no strong, clear peak between 0.5 and 5 eV, but rises to 89 μm² per μm³ by 5 eV. The sphere's plasmon needs ε₁ near −3.5 and a small ε₂.", "From 0.68 eV to 1.07 eV, ε₁ is negative for one polarisation and positive for another, and that is the widest of several such stretches. But to count as hyperbolic it has to be larger in size than ε₂ in both, and no such range is 0.05 eV wide. Within that stretch it comes nearest at 0.74 eV, where ε is −13 + 55i across c and 11 + 50i along c."]}, "run_times": {"this_property": ["r²SCAN single point with independent-particle optics (16 atoms, 256 k-points, 128-point k-mesh for the optics, 273 bands, k·p interpolation between the k-points): 7.6 min on 4 vCPUs (Intel Xeon)."]}}